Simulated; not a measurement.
{"subject": "Diffusion of one Ir adatom on hydroxylated α-Al₂O₃(0001), with 15.3 bridging OH per nm²", "series": ["Adatoms on hydroxylated α-Al₂O₃(0001), with 15.3 bridging OH per nm², in which the adatom changes"], "substrate": "The cell has Al₄₉H₂₁O₈₄ and one adatom, in 12.58 × 12.58 Å at 120°, and is 23.0 Å high. The slab was cut from the bulk crystal, with 4 Al–O₃–Al layers, of which the lowest is held. Each outer Al was replaced by three H. Its back is bare. Its lattice constants are r²SCAN+rVV10's. Its hydroxyls are in one of three equivalent ordered patterns, so any difference between directions belongs to that pattern, and not to the threefold crystal. The clean slab was relaxed in each semilocal method, also from one random shake, which found nothing lower by over 0.02 eV.", "method": {"r²SCAN+rVV10": "Plane-wave PAW in the DFT code, with a cutoff of 570 eV (the middle of a smooth one), 2 × 2 k-points centred on Γ, Gaussian smearing of 0.01 eV extrapolated to zero, and a dipole correction. Spin is collinear, with a free moment. Each site and saddle is converged to 0.03 eV/Å on DFT's own forces, and each saddle's DFT curvature along its path is negative or nearly zero, unless a doubt says otherwise. Forces had an SCF tolerance of 1e-6 eV an atom, which is looser than the default. Each energy had the default, and the program's search for lower electronic states.", "rev-vdW-DF2": "Converged in the same way in the same cell, with a cutoff of 510 eV. Its points began at r²SCAN+rVV10's, and it had no search of its own for other sites or paths.", "PBEsol": "Converged in the same way in the same cell, with a cutoff of 510 eV. Its points began at r²SCAN+rVV10's, and it had no search of its own for other sites or paths.", "HSE06+D3(BJ)": "Single points on r²SCAN+rVV10's structures, at 510 eV, with the search for lower electronic states. D3 has its published weights, under which its coefficients can jump along a path, so the barriers are HSE06's without it. Only each route's highest saddle was repeated.", "search": "The learned potential PET-MAD-S v1.6.0, corrected to this case's 341 r²SCAN+rVV10 points, proposed the structures. From 16 unlike places it found 46 sites and traced 72 paths between sites. Exchange with the surface's atoms isn't covered. Every energy here is DFT's, but which sites a saddle joins, and the stability of each point in other directions, rest on that corrected potential. Two uncorrected potentials also relaxed starts on and between the surface's caps. DFT tried 4 proposals of theirs, which gave a site under the lowest until then. Routes that stop at a minimum beneath the surface weren't sought.", "left_out": "The energies have no zero-point or thermal part, and no spin–orbit coupling. The cell is neutral, and the surface has no defects but those named."}, "known_errors": ["Against 87 measured barriers on flat faces, mostly of metals, r²SCAN+rVV10's median error is 26% (0.08 eV), more often too high than too low, which misses our mark of 20%. Between cases that share an adatom or a substrate and differ by over 0.1 eV, it has the right order in 169 of 186 pairs, with a mean error of 47% of the mean difference. The measurements have errors too, and those of different laboratories sometimes differ severalfold. Only 9 of them aren't on metals (Ge(001), Si(001), TiO2(110), graphene), and there the median error is 31% (0.09 eV), or 26% in PBEsol.", "Against 26 measured adsorption energies of metal atoms, nearly all on metals, r²SCAN+rVV10's median error is 26% (0.53 eV; always guessing the measured median gives 15%), and it binds too strongly in 21. That misses our mark of 10%.", "A harder search from other starts, begun on another potential, was made for 19 random cases of this sort (4 slower ones, on the less symmetric faces above all, had not ended, and may do worse). It changed 1 of 18 barriers by over 0.03 eV (+0.12 eV), and 3 more had a value in only one of the searches. Rearranged structures are only met by chance, and it met one over 0.1 eV below the usual search's lowest in 4 of those cases. In one its lowest site was 0.1 eV (3%) lower.", "Thicker or wider slabs of this sort weren't tried with an adatom."], "meanings": "An adsorption energy is from the clean slab and the free atom, and is negative where the atom binds. A barrier for hopping is the highest saddle on the lowest route that was found from the adatom's lowest site to a copy of it, less that site's energy. A structure counts as rearranged, and not as a site, if an atom of the slab has left its place, or if the adatom lies over 2 Å below where it would touch the slab from above (by covalent radii). Hydrogen isn't counted in that height, and at a site the hydrogens may have turned, and one may have left its atom, by up to 4.2 Å.", "doubts": ["Some of these results are doubtful; see the notes after them."], "energies_eV": {"adsorption energy": {"r²SCAN+rVV10": -2.672, "rev-vdW-DF2": -2.762, "PBEsol": -3.036, "HSE06+D3(BJ)": -2.358}, "adsorption energy in the rearranged structure": {"r²SCAN+rVV10": -2.945}}, "not_found": ["r²SCAN+rVV10 has no barrier for hopping in the easiest direction, as its search ended with no route whose site and highest saddle it had both matched to converged ones."], "agreement_between_methods": ["The adsorption energy spans 0.678 eV among these 4 methods, or 25% of their mean size.", "They agree on the sign of each energy that more than one of them gives."], "sites_and_saddles_in_r²SCAN+rVV10": {"lowest site": {"nearest_neighbours_A": "1 H at 1.56, 1 O at 1.85", "height_over_the_clean_slab's_outermost_atom_A": 0.79, "most_displaced_atom_of_the_slab_but_any_H_that_keeps_its_bond": "H, by 1.85 Å, with its neighbours 1 Ir at 1.56 Å", "adatom's_Bader_charge_e": 0.5, "adatom's_Hirshfeld_moment_muB": 0.83, "cell's_moment_muB": 1.0, "highest_filled_and_lowest_empty_level_at_the_sampled_k_points_from_the_vacuum_eV": {"r²SCAN+rVV10": [-4.7, -3.25], "HSE06+D3(BJ)": [-5.2, -2.57]}, "atoms_around_the_adatom_A": "Ir 0.00 0.00 0.00; H -1.26 -0.23 0.90; O -0.79 0.01 -1.68; H 0.14 2.16 -0.82; O 1.67 0.35 -1.58; H -1.10 -2.16 -1.57; H 1.29 -2.51 -0.82; H 2.38 1.01 -1.47; O 0.07 2.43 -1.75; O 0.98 -2.27 -1.70; Al 0.34 0.95 -2.93; H -3.05 -0.95 -0.79; Al -2.37 0.42 -2.52; Al 2.13 -1.15 -2.56; H -2.01 2.56 -1.63; O -1.87 -2.75 -1.63; O -2.77 1.96 -1.65; O -3.46 -0.72 -1.62; O 0.76 -0.66 -3.80; H 3.83 -1.38 -0.78"}, "rearranged structure": {"energy_over_the_lowest_site_eV": -0.273, "nearest_neighbours_A": "1 H at 1.56, 1 H at 1.60, 1 O at 1.85, 1 O at 2.00, 1 H at 2.21, 1 O at 2.22", "height_over_the_clean_slab's_outermost_atom_A": 0.37, "most_displaced_atom_of_the_slab_but_any_H_that_keeps_its_bond": "H, by 1.95 Å, with its neighbours 1 Ir at 1.56 Å", "adatom's_Bader_charge_e": 1.05, "adatom's_Hirshfeld_moment_muB": 0.62, "cell's_moment_muB": 1.0, "highest_filled_and_lowest_empty_level_at_the_sampled_k_points_from_the_vacuum_eV": {"r²SCAN+rVV10": [-4.96, -3.47]}, "atoms_around_the_adatom_A": "Ir 0.00 0.00 0.00; H -0.18 1.34 0.76; H 0.90 -0.28 1.29; O 1.32 0.43 -1.22; O -1.62 -0.11 -1.17; H -0.37 2.04 -0.76; O 0.32 -1.85 -1.19; H 0.78 -2.59 -0.79; Al -1.26 -1.59 -2.15; Al 1.53 -1.02 -2.49; O -0.59 2.85 -1.24; H -2.78 1.74 -0.37; O -0.09 -0.61 -3.36; O 2.86 -1.59 -1.26; Al 2.39 1.62 -2.11; H -1.95 -2.99 -0.39; O -2.33 -2.73 -1.23; Al -2.97 0.51 -2.41; H 3.58 -0.94 -1.16; O 1.97 3.12 -1.22; O -3.21 1.98 -1.20; H -4.02 -0.20 -0.35; O 1.00 2.04 -3.36; O -1.83 1.66 -3.36"}}, "clean_surface": {"band_edges_on_a_Γ_centred_3x3_mesh_from_the_vacuum_eV": {"r²SCAN+rVV10": [-5.57, -0.57], "HSE06+D3(BJ)": [-6.32, -0.63]}, "the_same_at_the_k_points_of_the_adatom's_runs,_which_can_miss_the_edges": {"r²SCAN+rVV10": [-5.57, -0.57], "HSE06+D3(BJ)": [-6.32, -0.63]}}, "free_atom": {"moment_muB": {"r²SCAN+rVV10": 3.0, "rev-vdW-DF2": 3.0, "PBEsol": 3.0, "HSE06+D3(BJ)": 3.0}}, "notes_on_the_results": {"doubts": ["The search in r²SCAN+rVV10 stopped at its limit of paths or time, with rival routes untraced, so a barrier may be too high.", "The search met a structure in which the atom has gone beneath the surface, or displaced or reacted with its atoms, and which is 0.27 eV lower in r²SCAN+rVV10. So any barriers are those of a metastable adatom, and the barrier to that structure, which wasn't calculated, may be lower.", "At the lowest site one O–H bond has gone from 0.96 to 2.63 Å, with that H 1.56 Å from the adatom. So the adsorption energy includes a partial or whole reaction with the surface, and a hop may break and remake such bonds."]}, "run_times": ["r²SCAN+rVV10 relaxation of a clean slab (154 atoms): 145 s on 16 vCPUs (AMD EPYC).", "search for sites and paths on the learned potential PET-MAD-S v1.6.0 (155 atoms): 6,261 s on 16 vCPUs (AMD EPYC).", "r²SCAN+rVV10 single points that steer the search in the DFT code, 24 runs (155 atoms): 200 to 1,149 s each on 16 vCPUs (AMD EPYC, Intel Xeon, Intel Xeon 6975P-C).", "search for sites and paths on the learned potential PET-MAD-S v1.6.0, corrected to the DFT points so far, 8 runs (155 atoms): 11,251 to 24,041 s each on 16 vCPUs (AMD EPYC, Intel Xeon).", "r²SCAN+rVV10 points that settle a minimum, and its search for lower states, in the DFT code, 2 runs (155 atoms): 958 to 2,497 s each on 16 vCPUs (AMD EPYC, Intel Xeon).", "r²SCAN+rVV10 single points that steer the search in the DFT code, 46 runs (155 atoms): 13 to 36 s each on one H100.", "r²SCAN+rVV10 points that settle a minimum, and its search for lower states, in the DFT code, 13 runs (155 atoms): 63 to 157 s each on one H100.", "r²SCAN+rVV10 points that settle a saddle, and its search for lower states, in the DFT code, 18 runs (155 atoms): 42 to 164 s each on one H100.", "search for sites between the caps, on the learned potential PET-MAD-S v1.6.0 (155 atoms): 120 s on 16 vCPUs (Intel Xeon).", "search for sites between the caps, on the learned potential PET-OMat-S v1.0.0 (155 atoms): 361 s on 16 vCPUs (Intel Xeon).", "r²SCAN+rVV10 single point of a clean slab, with the search for lower states, in the DFT code (154 atoms): 167 s on 16 vCPUs (AMD EPYC).", "r²SCAN+rVV10 states of a free atom in the DFT code (1 atoms): 242 s on 8 vCPUs (AMD EPYC).", "r²SCAN+rVV10 single point of a clean slab, for its band edges, in the DFT code (154 atoms): 8 s on one H200.", "rev-vdW-DF2 relaxation of a clean slab, 2 runs (154 atoms): 82 to 162 s each on 16 vCPUs (AMD EPYC, Intel Xeon).", "rev-vdW-DF2 points that settle a minimum, and its search for lower states, in the DFT code, 2 runs (155 atoms): 41 to 81 s each on one H100.", "PBEsol relaxation of a clean slab, 2 runs (154 atoms): 75 to 232 s each on 16 vCPUs (Intel Xeon).", "PBEsol points that settle a minimum, and its search for lower states, in the DFT code, 2 runs (155 atoms): 50 to 64 s each on one H100.", "rev-vdW-DF2 single point of a clean slab, with the search for lower states, in the DFT code (154 atoms): 185 s on 16 vCPUs (Intel Xeon).", "rev-vdW-DF2 states of a free atom in the DFT code (1 atoms): 81 s on 8 vCPUs (AMD EPYC).", "PBEsol single point of a clean slab, with the search for lower states, in the DFT code (154 atoms): 157 s on 16 vCPUs (Intel Xeon).", "PBEsol states of a free atom in the DFT code (1 atoms): 33 s on 8 vCPUs (AMD EPYC).", "HSE06+D3(BJ) single point of a clean slab, with the search for lower states, in the DFT code (154 atoms): 50 s on one H100.", "HSE06+D3(BJ) states of a free atom in the DFT code (1 atoms): 86 s on 8 vCPUs (AMD EPYC).", "HSE06+D3(BJ) single point of a clean slab, for its band edges, in the DFT code (154 atoms): 14 s on one H100.", "HSE06+D3(BJ) single points, with the search for lower states, in the DFT code (155 atoms): 64 s on one H100."]}